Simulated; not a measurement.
{"formula": "Li2NpSbTe4", "space_group": "P2/m", "property": "relaxed structure and formation energy", "method": {"name": "r²SCAN+rVV10", "program": "dft", "known_error": "On compounds of Pa to Cm in our tests, with or without rVV10, it missed over 50 measured formation enthalpies by 0.07 to 0.08 eV per atom and 147 volumes by 2.2% on average."}, "notes": ["A learned potential took the relaxation's first steps, and DFT finished it. No distortion of lower symmetry was looked for, except any that an order of spins or orbitals brings, so the crystal may be unstable against one.", "The values with spin–orbit coupling rest on a further run, with no atom moved and the spins started along c. All the others leave it out. With Pa to Cm we haven't tested the coupling's effect on the formation energy against measurement, and it can differ much between functionals and between programs.", "The hull is built from a list of measured and predicted phases of these elements, in the same method. Most of those were relaxed by a learned potential and then loosely by DFT, which in a few left the potential's cell as it was.", "In our tests the cohesive energies of Th to Cm missed by up to 1 eV per atom.", "A label such as Li1 counts that element's sites, in the structure's order.", "The formation energy is relative to bcc Li, α-Np, rhombohedral Sb and trigonal Te.", "Our list of phases has no other structure of this formula, so none was compared.", "A partly filled 5f shell has several states in r²SCAN, and a calculation can end in one that is up to 0.1 eV per atom above the lowest, with another gap and another ranking of the magnetic orders.", "The moments on neptunium are the spins alone, without the orbital moment, which opposes the spin and is usually as large or larger. The real moments on neptunium, and their order, may be quite different, or they may vanish.", "Neptunium has no stable isotope, so this crystal is radioactive.", "Its gap is called direct or indirect in the zone of the magnetic cell, which is twice as large as the crystal's primitive cell and folds its bands.", "Its two gaps alone don't show whether spin–orbit coupling has inverted the bands.", "With moments on an open 5f shell, the gap in r²SCAN+rVV10 was typically one to two thirds of HSE06's in our tests, both without spin–orbit coupling, which may narrow them.", "With spin–orbit coupling a gap in r²SCAN+rVV10 is usually too narrow, unless the bands are inverted, so it needn't be nearer the real one than the gap without.", "r²SCAN+rVV10 can choose the wrong magnetic order, or give one to a crystal that really has none."], "values": {"formation_energy_eV_per_atom": -0.883, "energy_above_hull_meV_per_atom": 40, "cohesive_energy_eV_per_atom": 3.5, "band_gap_eV": 0.63, "gap_is_direct": true, "least_direct_gap_eV": 0.63, "density_g_per_cm3": 6.31, "volume_Å3_per_atom": 29.03, "magnetic_order": "antiferromagnetic", "kind_of_order_is_decided_in_this_method": true, "net_moment_μB_per_formula_unit": 0.0, "formation_energy_with_spin_orbit_eV_per_atom": -0.852, "band_gap_with_spin_orbit_eV": 0.46, "dimensions_of_bonding": 3, "is_polar": false, "nearest_neighbours_Å": {"Li–Te": 3.0, "Sb–Te": 3.09, "Np–Te": 3.14}, "neighbours": {"Li1": "6 Te (4 at 3.06 and 2 at 3.07 Å) [LiTe₆ octahedron, angles 87 to 93°]", "Li2": "6 Te (2 at 3.00 and 4 at 3.01 Å) [LiTe₆ octahedron, angles 87 to 93°]", "Np": "6 Te (4 at 3.14 and 2 at 3.15 Å) [NpTe₆ octahedron]", "Sb": "6 Te at 3.09 Å [SbTe₆ octahedron]", "Te1": "3 Li (2 at 3.01 and 1 at 3.07 Å), 1 Sb at 3.09 Å and 2 Np at 3.14 Å", "Te2": "3 Li (1 at 3.00 and 2 at 3.06 Å), 2 Sb at 3.09 Å and 1 Np at 3.15 Å"}, "lowest_mixture_of_other_formulas": [{"formula": "Np2Te5", "space_group": "Cmcm", "share_of_atoms": 0.438, "formation_energy_eV_per_atom": -1.069, "structure_is_by_analogy": true}, {"formula": "Li2Te", "space_group": "Fm-3m", "share_of_atoms": 0.375, "formation_energy_eV_per_atom": -1.178, "structure_is_from": "the Materials Project"}, {"formula": "Sb8Te9", "space_group": "R-3m", "share_of_atoms": 0.118, "formation_energy_eV_per_atom": -0.115}, {"formula": "Sb", "share_of_atoms": 0.069}], "energy_above_that_mixture_meV_per_atom": 40}, "structure": {"cell": {"a": 7.453, "b": 4.373, "c": 7.578, "beta": 109.87}, "sites": [["Li", "1a", 0, 0, 0], ["Li", "1f", 0, 0.5, 0.5], ["Np", "1e", 0.5, 0.5, 0], ["Sb", "1g", 0.5, 0, 0.5], ["Te", "2m", 0.2386, 0, 0.7402], ["Te", "2n", 0.2418, 0.5, 0.2539]], "relaxed_in": "r²SCAN+rVV10", "before_relaxation": {"source": "a calculated one from the Alexandria database", "space_group": "P2/m", "cell": {"a": 7.447, "b": 4.392, "c": 7.621, "beta": 110}, "sites": [["Li", "1a", 0, 0, 0], ["Li", "1f", 0, 0.5, 0.5], ["Np", "1e", 0.5, 0.5, 0], ["Sb", "1g", 0.5, 0, 0.5], ["Te", "2m", 0.242, 0, 0.7449], ["Te", "2n", 0.2412, 0.5, 0.2508]]}}, "notes_on_the_results": {"notes": ["Through its 6 Te, Li1 shares edges with 6 Li, 4 Np and 2 Sb, and corners with 6 Sb. Through its 6 Te, Li2 shares edges with 6 Li, 2 Np and 4 Sb, and corners with 6 Np. Through its 6 Te, Np shares edges with 6 Li, 2 Np and 4 Sb, and corners with 6 Li. Through its 6 Te, Sb shares edges with 6 Li, 4 Np and 2 Sb, and corners with 6 Li."]}, "run_times": {"relaxation_and_ground_state": ["The learned potential PET-OMat, first guess at the structure, which DFT may not use (8 atoms): 7 s on 4 vCPUs (AMD EPYC).", "r²SCAN+rVV10 single point, 4 runs (8 atoms, spin-polarised): from 19 s (80 k-points, light settings) to 1.9 min (48 k-points) on 4 vCPUs (AMD EPYC), summing to 3.0 min.", "r²SCAN+rVV10 single point, 10 runs (spin-polarised): from 8 s (16 atoms, 40 k-points, light settings) to 3.1 min (8 atoms, 256 k-points) on 16 vCPUs (AMD EPYC), summing to 8.5 min.", "r²SCAN+rVV10 relaxation, with its SCF unconverged (8 atoms, 80 k-points, spin-polarised): 45 s on 16 vCPUs (AMD EPYC).", "r²SCAN+rVV10 relaxation (8 atoms, 80 k-points, spin-polarised, 6 steps): 4.3 min on 16 vCPUs (AMD EPYC).", "r²SCAN+rVV10 single point with band energies, 4 runs (16 atoms, spin-polarised): from 92 s (30 k-points, bands at 11 k-points) to 2.9 min (84 k-points, bands at 15 k-points) on 16 vCPUs (AMD EPYC), summing to 9.5 min.", "r²SCAN+rVV10+SOC single point with band energies, 2 runs (16 atoms, 30 k-points): 3.1 min (bands at 11 k-points) and 16 min (with a search for the band edges over many further k-points) on 16 vCPUs (AMD EPYC).", "Together these used 12 vCPU-hours."]}}